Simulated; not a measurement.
{"formula": "Cs2KTlCl6", "space_group": "Fm-3m", "property": "electric field gradients and quadrupole couplings", "method": {"name": "r²SCAN+rVV10", "program": "dft", "known_error": "In our tests on 74 crystals, 83 quadrupole couplings of various elements lay typically 10% from the measured ones, and within 25% four times in five, though small ones can be far off."}, "notes": ["The gradients are for atoms at rest. Vzz is the tensor's principal value of largest size. A coupling is the size of eQVzz/h, for the isotope's tabulated quadrupole moment Q (Stone, IAEA, INDC(NDS)-0833, 2021).", "Spin–orbit coupling is left out, which can move the gradients at and beside Tl. In our tests it moved some heavy elements' by next to nothing, and Bi's in Bi₂Se₃ by over half.", "The remaining notes are on the crystal's structure and ground state.", "The gap of a halide in r²SCAN+rVV10 is typically 25 to 35% too narrow, by our tests."], "structure": {"cell": {"a": 10.98}, "sites": [["Cs", "8c", 0.25, 0.25, 0.25], ["K", "4a", 0, 0, 0], ["Tl", "4b", 0.5, 0.5, 0.5], ["Cl", "24e", 0.2652, 0, 0]], "relaxed_in": "r²SCAN+rVV10", "starting_structure": "a calculated one from the Materials Project"}, "values": {"sites": {"Cs": {"Vzz_1e21_V_per_m2": 0.0}, "K": {"Vzz_1e21_V_per_m2": 0.0}, "Tl": {"Vzz_1e21_V_per_m2": 0.0}, "Cl": {"Vzz_1e21_V_per_m2": 12.0, "asymmetry": 0.0, "Vzz_axis": "along ⟨100⟩ (towards a neighbouring Tl)", "isotope": "35Cl", "quadrupole_coupling_size_MHz": 23.7, "highest_NQR_line_MHz": 11.8}}}, "ground_state": {"method": "r²SCAN+rVV10", "program": "dft", "energy_above_hull_meV_per_atom": 13, "magnetic_order": "none"}, "notes_on_the_results": {"notes": ["Among the atoms of Cl, Vzz lies along 3 different directions.", "By Löwdin's projections, Cl's p orbital along the axis of Vzz holds 1.70 electrons, and the two across it 1.90 each on average. These counts move charge from anions to cations, so they compare only between sites with like neighbours, and to about 0.03 electron. In our tests such counts followed large changes of a gradient, but not always those of about 10%."]}, "run_times": {"this_property": ["r²SCAN+rVV10 single point with electric field gradients (10 atoms, 5×5×5 k-mesh): 14 s on 4 vCPUs (Intel Xeon).", "r²SCAN+rVV10 single point (10 atoms, 5×5×5 k-mesh): 13 s on 4 vCPUs (Intel Xeon).", "Together these used 1.8 vCPU-minutes."]}}